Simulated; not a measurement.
{"formula": "C8H6BrNS", "space_group": "P2_12_12_1", "property": "refractive index and optical absorption", "method": {"name": "r²SCAN+rVV10 by independent particles, moved to HSE06's gap, without excitons, local fields, phonons or spin–orbit coupling", "program": "dft", "known_error": "In our tests on three crystals of molecules or rare-gas atoms the refractive index was 6 to 9% too high, partly because their relaxed cells are denser than the measured ones."}, "notes": ["Local fields, which are strong in a molecule or a molecular ion, would lower the index most along its bonds, and can halve the birefringence.", "The onsets rest on HSE06's gap, which is too narrow in such crystals, and leave out excitons, which lower a real edge and so take back much of that error, or reverse it. In our two tests, that gap lay 0.3 and 0.4 eV above the measured edge of absorption.", "Coordinates of k are in the reciprocal axes of the conventional cell.", "The remaining notes are on the crystal's structure and ground state.", "In a crystal of molecules, the gap in r²SCAN+rVV10 was typically 35 to 45% narrower than by G₀W₀ in our tests."], "structure": {"cell": {"a": 6.102, "b": 7.013, "c": 19.161}, "sites": [["C", "4a", 0.0671, 0.158, 0.0587], ["C", "4a", 0.0685, 0.0796, 0.8507], ["C", "4a", 0.066, 0.3507, 0.2595], ["C", "4a", 0.1027, 0.7853, 0.4116], ["C", "4a", 0.1244, 0.548, 0.6897], ["C", "4a", 0.1197, 0.9807, 0.4154], ["C", "4a", 0.1971, 0.9409, 0.8814], ["C", "4a", 0.2433, 0.6871, 0.7208], ["H", "4a", 0.0155, 0.0999, 0.0083], ["H", "4a", 0.1007, 0.0381, 0.0934], ["H", "4a", 0.1594, 0.7903, 0.879], ["H", "4a", 0.1765, 0.4003, 0.6946], ["H", "4a", 0.2183, 0.2378, 0.0505], ["H", "4a", 0.2014, 0.8373, 0.7163], ["N", "4a", 0.0923, 0.8739, 0.2079], ["S", "4a", 0.1786, 0.3039, 0.8654], ["Br", "4a", 0.0879, 0.6307, 0.0365]], "relaxed_in": "r²SCAN+rVV10", "starting_structure": "a measured one from the Crystallography Open Database"}, "values": {"refractive_index_at_long_wavelengths": 1.97, "electronic_permittivity": 3.86, "refractive_index_at_589_nm": 2.13, "refractive_index_at_589_nm_by_polarisation": {"along a": 2.43, "along b": 1.93, "along c": 1.99}, "birefringence_at_long_wavelengths": 0.304, "birefringence_at_589_nm": 0.499, "abbe_number": 5.6, "onset_of_direct_absorption_at_1_per_μm_eV": 2.99, "onset_above_band_gap_eV": 0.0, "onset_of_direct_absorption_at_10_per_μm_eV": 3.01, "direct_absorption_at_589_nm_per_μm": 0, "efficiency_of_an_ideal_solar_cell_0.5_μm_thick_by_direct_absorption_percent": 4.6}, "ground_state": {"method": "r²SCAN+rVV10", "program": "dft", "energy_above_hull_meV_per_atom": 338, "magnetic_order": "none"}, "notes_on_the_results": {"notes": ["Every transition is moved up by 0.65 eV, which makes the least direct gap 2.99 eV, as in HSE06. That is also its band gap.", "The transition across r²SCAN+rVV10's least direct gap, at a point near k = (0, 0.34, 0), is weak: its Kane energy 2|p|²/m is 0.83 eV, as a mean over polarisations (1.7 along a, 0.05 along b and 0.74 along c). Several states lie at each end, and the Kane energy is summed over those at one end. The first transition at that point whose mean Kane energy is 1 eV or more lies 0.10 eV higher. But absorption is strong just above that gap, so the transition across the least direct gap doesn't describe the edge.", "The polarisations' onsets lie close together: their spread, from where one reaches 1 per μm to where all do, is 0.02 eV.", "Up to 10 eV, the mean ε₂, smoothed by 0.1 eV, has 5 peaks, of which the lowest in energy and the most prominent are 5.9 at 3.2 eV, 3.0 at 4.2 eV, 2.3 at 5.6 eV and 3.6 at 8.5 eV.", "Sunlight (AM1.5G) offers 1.9 mA/cm² above the band gap of 2.99 eV, of which a film 500 nm thick on a mirror, with no reflection at its front, absorbs 1.9. With only the radiative loss of a perfect absorber with that gap, a film's efficiency would be 4.6%.", "The remaining notes are on the crystal's structure and ground state.", "Its volume ends 5% smaller than in the measured structure from which it began. The calculation leaves out thermal and zero-point expansion."]}, "run_times": {"this_property": ["HSE06 single point with band energies (68 atoms, 12 k-points, bands at 7 k-points): 1.9 min on 32 vCPUs (Intel Xeon).", "r²SCAN+rVV10 single point with independent-particle optics (68 atoms, 24 k-points, 12-point k-mesh for the optics, 296 bands, k·p interpolation between the k-points): 81 s on 16 vCPUs (Intel Xeon).", "r²SCAN+rVV10 single point with independent-particle optics (68 atoms, 24 k-points, 1 k-point for the optics, 92 empty bands): 53 s on 16 vCPUs (Intel Xeon).", "Together these used 98 vCPU-minutes."]}}